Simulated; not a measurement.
{"formula": "In3GaBi4", "space_group": "P-43m", "property": "Bader charges", "method": {"name": "r²SCAN+rVV10, with Bader's analysis of the density", "program": "our DFT code", "known_error": "In our tests on over 100 crystals, our DFT code's and VASP's mean charges of an element differed by 0.01 e in the median, and by about 0.3 e at most, in perchlorates, where our DFT code's match a calculation with all the electrons."}, "notes": ["A Bader charge is not an oxidation state: in a salt it's usually smaller, and in an alloy it also counts how the atoms share the space.", "Our own script averages the atoms' charges, and gives any maximum of the density on a bond between two like atoms of a non-metal or metalloid to those atoms.", "Electrons between the atoms, as in an electride, count as an atom's unless the density has a maximum there.", "The values leave out spin–orbit coupling."], "caution": "The crystal's structure or ground state is in some doubt; see the notes after the results.", "structure": {"cell": {"a": 6.372}, "sites": [["In", "3c", 0, 0.5, 0.5], ["Ga", "1b", 0.5, 0.5, 0.5], ["Bi", "4e", 0.2095, 0.2095, 0.2095]], "relaxed_in": "r²SCAN+rVV10", "starting_structure": "a calculated one from the Alexandria database"}, "values": {"mean_charges_e": {"In": 0.29, "Ga": 0.02, "Bi": -0.22}, "mean_basin_volumes_Å3": {"In": 27.0, "Ga": 23.5, "Bi": 38.6}}, "ground_state": {"method": "r²SCAN+rVV10", "program": "our DFT code", "energy_above_hull_meV_per_atom": 85, "magnetic_order": "none"}, "notes_on_the_results": {"notes": ["The remaining notes are on the crystal's structure and ground state.", "Spin–orbit coupling takes the ground state's density of states at the Fermi level from 0.55 to 0.31 per eV per atom. So large a change may come from a sharp peak, and is then unreliable."]}, "run_times": {"this_property": ["Our DFT code, r²SCAN+rVV10 single point with Bader charges (8 atoms, 500 k-points): 21 s on 4 vCPUs (AMD EPYC)."]}}